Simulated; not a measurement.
{"formula": "Ba3Mo2O8", "space_group": "C2", "property": "magnetic ordering temperature, exchange couplings and magnons", "method": {"name": "r²SCAN+U (U = 2.7 eV on Mo) fit to collinear orders' energies, with a classical Monte Carlo", "program": "The DFT code and UppASD 6.0.2", "known_error": "On oxides and fluorides with a U it was mostly too low, and came within a quarter of the measured ordering temperature for 7 of 9 in our first test but only 1 of 11 in a second, where it gave 0.1 to 2 times the measured one, and it was far too high for a ferromagnetic iodide."}, "notes": ["The couplings are from the energies of collinear orders, with the relaxed crystal held. 13 runs were made, in cells of up to 52 atoms. The k-meshes have 12 to 24 points.", "The magnons are from linear spin-wave theory without anisotropy.", "The Curie–Weiss temperature is much rougher than an ordering temperature, and can have the wrong sign where couplings compete.", "A coupling's neighbours are the number of such pairs that an atom of its first site has, on average.", "With the same couplings, quantum spins S would have mean-field and Curie–Weiss temperatures (S + 1)/S times as large as these classical ones.", "With a U the couplings and magnons may still be too strong. Classical spins order too low, which can hide that in the temperature.", "The remaining notes are on the crystal's structure and ground state.", "The gap in r²SCAN+U may be too narrow, but a U on Mo or W can also open a gap in a crystal that is really a metal.", "r²SCAN+U can choose the wrong magnetic order, or give one to a crystal that really has none.", "A U can give moments to a compound with one d electron that really has none, as it does the metal SrVO₃, and VO₂, whose ions really pair.", "With a U, an order of the d orbitals can distort a crystal far more than it really does."], "caution": "Some of these results are doubtful; see the notes after them.", "structure": {"cell": {"a": 10.433, "b": 5.952, "c": 7.898, "beta": 116.34}, "sites": [["Ba", "2a", 0, 0, 0], ["Ba", "4c", 0.2041, 0.9668, 0.6057], ["Mo", "4c", 0.0984, 0.4679, 0.7875], ["O", "4c", 0.0129, 0.7207, 0.298], ["O", "4c", 0.0341, 0.2411, 0.3117], ["O", "4c", 0.1926, 0.369, 0.0314], ["O", "4c", 0.2319, 0.4694, 0.6945]], "relaxed_in": "r²SCAN+U (U = 2.7 eV on Mo)", "starting_structure": "a calculated one from the Open Quantum Materials Database"}, "values": {"neel_temperature_K": 2.5, "mean_field_temperature_K": 4.2, "curie_weiss_temperature_K": -1.9, "model_keeps_the_order": true, "magnon_bandwidth_meV": 2.8, "fastest_magnon_speed_km_per_s": 1.1, "slowest_magnon_speed_km_per_s": 0.51, "mean_spins_with_what_they_induce_μB": {"Mo": 1.0}, "chief_couplings": [{"pair": "Mo–Mo", "distance_Å": 4.07, "neighbours": 1, "spins": "opposed", "J_meV": -0.08}, {"pair": "Mo–Mo", "distance_Å": 4.55, "neighbours": 2, "spins": "opposed", "J_meV": -0.04}, {"pair": "Mo–Mo", "distance_Å": 4.65, "neighbours": 1, "spins": "parallel", "J_meV": 0.11}, {"pair": "Mo–Mo", "distance_Å": 5.95, "neighbours": 2, "spins": "parallel", "J_meV": 0.09}, {"pair": "Mo–Mo", "distance_Å": 6.01, "neighbours": 2, "spins": "opposed", "J_meV": -0.42}, {"pair": "Mo–Mo", "distance_Å": 6.01, "neighbours": 2, "spins": "opposed", "J_meV": 0.11}, {"pair": "Mo–Mo", "distance_Å": 7.21, "neighbours": 2, "spins": "opposed", "J_meV": -0.02}]}, "ground_state": {"method": "r²SCAN+U", "program": "dft", "energy_above_hull_meV_per_atom": 73, "magnetic_order": "antiferromagnetic"}, "notes_on_the_results": {"notes": ["Some of its fitted couplings may be false, so none of these values can be relied on.", "They are fitted to E = −Σ J e·e over pairs of unit vectors, so a positive J favours parallel spins. There are 7 couplings, out to 7.2 Å, which take in those of longer bonds. The fit misses the energies by 0.02 meV per spin, where those energies span 1.2 meV per spin.", "All of one atom's couplings add up to: Mo +1.10 meV. In such a sum each counts as positive where it favours this order. In the model, parallel spins lie 0.80 meV per spin above this order, with the structure held.", "In the model this order is stable against every small turn, so no spiral, canting or other order lies lower.", "The fit has strong couplings of opposite signs at about 6.0 Å. They may stand in for a longer bond that it lacks, in which case its ordering temperature and magnons may be far off.", "The remaining notes are on the crystal's structure and ground state.", "The crystal's relaxation began in space group R-3m with 13 atoms in the primitive cell, and didn't keep that symmetry."]}, "run_times": {"this_property": ["r²SCAN+U single point, 13 runs (spin-polarised): from 12 s (26 atoms, 24 k-points) to 34 s (52 atoms, 12 k-points) on 16 vCPUs (AMD EPYC), summing to 4.3 min.", "UppASD, classical Heisenberg Monte Carlo temperature scan with the model's ground state and spin waves (4 spins and 24 couplings per cell, supercells of some thousands of spins): 15 s on 16 vCPUs (Intel Xeon).", "Together these used 74 vCPU-minutes."]}}